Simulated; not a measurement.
{"material": "amorphous Ge₁₉Sb₁₇Se₆₄", "nominal_atomic_percent": {"Ge": 19.0, "Sb": 17.0, "Se": 64.0}, "how_its_cells_were_made": "A learned potential (a NEP) cooled 6 melts of about 100 atoms (starting temperature 1200 K) at 0.7 K/ps, under 0.3 GPa, and another, PET-MAD, annealed them. VASP, in r²SCAN+rVV10 without spin, then relaxed each glass's atoms and volume at 0 K. The melts were cooled under a load, which was chosen to bring six trial glasses near their measured densities. So fast a quench leaves more disorder than a real glass has, and the composition may really crystallise or unmix.", "cell": "Number 1 of 6. One cell's values scatter about the glass's.", "atoms_in_the_cell": {"Ge": 19, "Sb": 16, "Se": 63}, "structure": {"method": "A learned potential's quench, last relaxed in r²SCAN+rVV10 by our DFT code.", "cubic_cell_side_angstrom": 14.562, "positions_angstrom": {"Ge": [[2.0, 5.86, 7.59], [10.49, 0.95, 14.56], [1.4, 0.66, 12.19], [9.03, 3.41, 2.79], [4.56, 11.95, 1.13], [8.91, 5.15, 9.88], [10.15, 12.55, 13.78], [2.05, 3.35, 10.63], [4.81, 7.68, 6.27], [11.91, 4.46, 0.83], [5.82, 2.96, 4.7], [1.78, 7.47, 11.1], [3.04, 5.56, 4.01], [4.66, 14.45, 12.95], [0.28, 14.51, 4.77], [10.33, 10.95, 2.53], [9.07, 12.39, 5.6], [6.51, 14.07, 5.83], [3.31, 9.17, 1.37]], "Sb": [[5.56, 2.86, 10.3], [10.2, 8.74, 5.92], [5.65, 10.37, 8.1], [12.41, 8.41, 12.33], [13.34, 6.91, 9.05], [7.82, 6.3, 12.68], [5.48, 10.82, 12.09], [12.96, 1.36, 2.46], [10.92, 14.22, 9.21], [8.4, 5.15, 5.9], [9.09, 9.66, 11.09], [11.28, 7.78, 1.82], [0.18, 14.03, 9.24], [1.18, 11.85, 2.38], [11.54, 3.01, 10.04], [2.98, 13.05, 6.52]], "Se": [[3.47, 3.32, 4.64], [5.96, 0.75, 3.9], [5.52, 9.91, 1.89], [1.2, 7.92, 8.58], [12.7, 0.9, 4.98], [11.61, 1.77, 7.82], [12.75, 12.6, 8.37], [4.92, 7.0, 4.01], [3.47, 12.98, 2.95], [6.09, 13.35, 0.02], [0.18, 13.25, 11.77], [13.92, 6.33, 11.52], [7.55, 11.72, 10.79], [10.84, 12.67, 4.04], [0.92, 0.75, 2.63], [3.52, 6.91, 0.59], [12.41, 7.03, 4.12], [14.5, 9.59, 13.36], [9.0, 14.48, 13.0], [6.08, 1.79, 12.56], [12.66, 9.09, 5.23], [0.89, 4.0, 8.53], [1.71, 0.75, 6.45], [11.96, 13.63, 0.32], [2.97, 1.14, 10.35], [8.75, 11.51, 0.85], [4.33, 5.96, 7.84], [4.21, 12.89, 11.2], [1.83, 12.1, 8.62], [11.03, 11.25, 11.99], [9.04, 9.24, 3.6], [8.83, 2.85, 10.32], [1.94, 5.8, 1.88], [1.21, 6.21, 5.38], [6.81, 4.25, 2.95], [10.14, 3.55, 4.85], [12.23, 0.79, 11.17], [11.81, 2.76, 13.72], [3.63, 9.69, 6.54], [7.04, 6.57, 10.18], [9.46, 1.16, 2.15], [2.86, 10.94, 14.33], [10.23, 5.96, 11.72], [10.11, 5.55, 7.87], [1.21, 9.83, 11.41], [0.28, 12.14, 4.86], [5.12, 14.2, 7.7], [8.08, 8.78, 13.34], [12.39, 10.13, 1.65], [6.97, 8.32, 6.98], [4.64, 9.2, 10.19], [13.04, 6.47, 0.26], [6.83, 3.27, 6.83], [9.63, 5.09, 1.22], [13.18, 3.93, 2.73], [1.65, 9.34, 3.02], [12.45, 9.2, 9.78], [6.87, 11.91, 4.83], [2.64, 0.3, 14.17], [9.71, 10.89, 7.33], [3.94, 4.69, 11.13], [8.75, 14.56, 6.5], [0.34, 2.82, 12.27]]}}, "density": {"method": "The volume that VASP's r²SCAN+rVV10 gave after the learned potential's quench.", "known_error": "It was about 4% under the measured density in 32 chalcogenide glasses and films.", "g_per_cm3": 4.46}, "thermal_conductivity": {"method": "Calculated by the harmonic theory of Allen and Feldman, in r²SCAN+rVV10 without spin, by our plane-wave PAW DFT code. That relaxed the cell's atoms again at its volume, to 0.003 eV/Å, and found its force constants by perturbation theory, at 300 eV and Γ. They were interpolated to 4×4×4 wavevectors, with the long-ranged forces of the Born charges. A mode's diffusivity sums its couplings to the others by the heat flux, and we gave that sum's delta function a Gaussian's standard deviation of 0.38 meV, which is four spacings of the lower half of the modes. The modes have Bose–Einstein statistics, and the structure is frozen at every temperature. Anharmonicity, the long free paths of sound waves, any electrons' heat and a film's interfaces are left out.", "known_error": "It usually reads low, and it failed its check on changes. For about 35 chalcogenide glasses and films at room temperature, it gave a median of about 0.75 of the measured value, and 0.6 to 1.15 for eight in ten. Most bulk selenides read about 0.7, as did Ge₂Sb₂Te₅, the best-measured film, while one laboratory's films and two Te-rich glasses mostly read high. It followed the changes among bulk Ge–Ga–Se glasses, but among like tellurides it did worse than assuming none. Other temperatures are unchecked, and many such glasses soften or crystallise below 600 K.", "at_300_k_w_per_m_k": 0.138, "along_x_y_and_z_at_300_k_w_per_m_k": [0.128, 0.169, 0.116], "by_temperature_w_per_m_k": {"100 K": 0.125, "150 K": 0.132, "200 K": 0.135, "250 K": 0.137, "300 K": 0.138, "400 K": 0.139, "500 K": 0.139, "600 K": 0.139}}, "dielectric_response": {"method": "Perturbation theory in r²SCAN+rVV10 by our DFT code, on one shifted k-point, with the ions' part from the harmonic modes at Γ. One soft mode can dominate that part in a cell.", "known_error": "These weren't checked against measurements, and defect levels in a quenched cell's gap can inflate them. In 99 chalcogenide cells the electronic constant was a median 6% above that of a method in VASP, and the static one 9%. In this cell, the program warned that the k-points may be too few for this response.", "electronic_dielectric_constant": 7.51, "static_dielectric_constant": 11.1, "mean_born_charges_e": {"Ge": 2.34, "Sb": 2.24, "Se": -1.27}}, "run_times": ["r²SCAN+rVV10 relaxation, perturbation theory with a field and Allen–Feldman sums in our DFT code (98 atoms): 1,308 s on 16 vCPUs (AMD EPYC)."]}